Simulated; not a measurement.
{"subject": "Diffusion of one Al adatom on Ag(111) under 1.5% of biaxial tension", "series": ["Adatoms on Ag(111) under 1.5% of biaxial tension, in which the adatom changes", "Al adatoms on Ag(111), under strain, in which the biaxial strain changes"], "substrate": "The cell has Ag₆₄ and one adatom, in 11.70 × 11.70 Å at 60°, and is 22.6 Å high. It was cut from the fcc crystal (a = 4.077 Å in r²SCAN+rVV10), with close-packed rows along x, and its lowest 32 atoms are held. The clean slab was relaxed in each semilocal method, also from one random shake, which found nothing lower by over 0.02 eV. No other reconstruction was tried, whatever the real face does.", "method": {"r²SCAN+rVV10": "Plane-wave PAW in the DFT code, with a cutoff of 450 eV (the middle of a smooth one), 3 × 3 k-points centred on Γ, Gaussian smearing of 0.15 eV extrapolated to zero, and a dipole correction. Sites and saddles were run without spin, unless a test of each found a lower magnetic state. Each site and saddle is converged to 0.03 eV/Å on DFT's own forces, and each saddle's DFT curvature along its path is negative or nearly zero, unless a doubt says otherwise. Forces had an SCF tolerance of 1e-6 eV an atom, which is looser than the default. Each energy had the default, and the program's search for lower electronic states.", "PBEsol": "Converged in the same way at its own lattice constant (-0.6%), with a cutoff of 420 eV. Its points began at r²SCAN+rVV10's, and it had no search of its own for other sites or paths.", "RPBE": "Converged in the same way at its own lattice constant (+3.3%), with a cutoff of 420 eV. Its points began at r²SCAN+rVV10's, and it had no search of its own for other sites or paths.", "search": "The learned potential PET-MAD-S v1.6.0, corrected to this case's 22 r²SCAN+rVV10 points, proposed the structures. From 6 unlike places it found 2 sites and traced 1 path between sites, and 4 exchanges with one surface atom, of which DFT followed the lowest if it came within about 0.6 eV of the hops. Every energy here is DFT's, but which sites a saddle joins, and the stability of each point in other directions, rest on that corrected potential.", "left_out": "The energies have no zero-point or thermal part, and no spin–orbit coupling. The cell is neutral, and the surface has no defects but those named."}, "known_errors": ["No measurement on a strained, capped, alloyed or partly covered metal was compared. Against 87 measured barriers on flat faces, mostly of metals, r²SCAN+rVV10's median error is 26% (0.08 eV), more often too high than too low, which misses our mark of 20%. Between cases that share an adatom or a substrate and differ by over 0.1 eV, it has the right order in 169 of 186 pairs, with a mean error of 47% of the mean difference. The measurements have errors too, and those of different laboratories sometimes differ severalfold. On the 67 that all three have, the median errors are 25% in r²SCAN+rVV10, 26% in PBEsol and 19% in RPBE.", "Against 26 measured adsorption energies of metal atoms, nearly all on metals, r²SCAN+rVV10's median error is 26% (0.53 eV; always guessing the measured median gives 15%), and it binds too strongly in 21. That misses our mark of 10%.", "A harder search from other starts, begun on another potential, was made for 24 random cases of this sort. It changed none of 31 barriers by over 0.03 eV, and 2 more had a value in only one of the searches. Rearranged structures are only met by chance, and it met one over 0.1 eV below the usual search's lowest in 1 of those cases. In one its lowest site was 1.6 eV (20%) higher.", "In 15 random cases on flat metals, two more layers with a finer k-mesh and more vacuum changed barriers by a mean of 0.01 eV (2% of their mean size) and at most 0.03 eV, and adsorption energies by a mean of 0.04 eV (1% or less of their mean size) and at most 0.14 eV. In 1 case the larger cell gave no barrier. In one more the two cells' lowest sites were unlike structures, 2.8 eV apart.", "In 11 random cases on flat metals, a wider cell changed barriers by a mean of 0.01 eV (3% of their mean size) and at most 0.07 eV, and adsorption energies by a mean of 0.04 eV (1% of their mean size) and at most 0.11 eV. In one more the two cells' lowest sites were unlike structures, 1.1 eV apart."], "meanings": "An adsorption energy is from the clean slab and the free atom, and is negative where the atom binds. A barrier for hopping is the highest saddle on the lowest route that was found from the adatom's lowest site to a copy of it, less that site's energy. A structure counts as rearranged, and not as a site, if an atom of the slab has left its place, or if the adatom lies over 2 Å below where it would touch the slab from above (by covalent radii). In an exchange the adatom takes a surface atom's place, and that atom becomes the adatom. Its barrier also counts from the lowest site.", "energies_eV": {"barrier for hopping, in the easiest direction": {"r²SCAN+rVV10": 0.059, "PBEsol": 0.064, "RPBE": 0.033}, "barrier for exchange with a surface atom": {"r²SCAN+rVV10": 0.615, "PBEsol": 0.678, "RPBE": 0.325}, "adsorption energy": {"r²SCAN+rVV10": -2.665, "PBEsol": -2.905, "RPBE": -2.055}}, "agreement_between_methods": ["The barrier for hopping spans 0.031 eV among these 3 methods, or 60% of their mean size.", "The adsorption energy spans 0.850 eV among these 3 methods, or 33% of their mean size.", "Of the easiest hop and exchange, the easiest hop is lower in r²SCAN+rVV10, PBEsol and RPBE.", "They agree on the sign of each energy that more than one of them gives."], "rates_per_second": {"about": "At 25, 100, 250 and 400 °C, for crossing one copy of that saddle from the site that its barrier counts from, by transition-state theory with no tunnelling or recrossing. Every method takes r²SCAN+rVV10's prefactors, which treat the adatom alone, on a held slab, as a quantum harmonic oscillator. The prefactors haven't been checked against measurements, and an error of 0.1 eV in a barrier changes a rate 49-fold at 25 °C and 5.6-fold at 400 °C.", "hopping, in the easiest direction": {"prefactor": "2.7e12, 2.7e12, 2.7e12, 2.7e12 (from vibrations of 3.8, 3.9 and 6.3 THz at the site, and 5.5 and 6.4 THz across the saddle)", "note": "The barrier is under 3 kT from 25 °C in r²SCAN+rVV10, PBEsol and RPBE. The motion is then no longer by separate hops, and the rate is only a scale.", "r²SCAN+rVV10": "2.7e11, 4.3e11, 7.2e11, 9.7e11", "PBEsol": "2.2e11, 3.6e11, 6.5e11, 8.9e11", "RPBE": "7.4e11, 9.6e11, 1.3e12, 1.5e12", "fastest_over_slowest": "3.3, 2.6, 2, 1.7"}, "exchange with a surface atom": {"prefactor": "2.7e12, 2.7e12, 2.7e12, 2.7e12 (assumed to be that for hopping in the easiest direction, so these rates may be tenfold off or more)", "r²SCAN+rVV10": "1.1e2, 1.3e4, 3.2e6, 6.6e7", "PBEsol": "9.2e0, 1.9e3, 7.8e5, 2.2e7", "RPBE": "8.6e6, 1.1e8, 2.0e9, 9.8e9", "fastest_over_slowest": "9.3e5, 5.9e4, 2.5e3, 4.4e2"}}, "routes_in_r²SCAN+rVV10": {"barrier for hopping, in the easiest direction": "Routes of this height span the whole plane. On the corrected potential one of them has 2 moves, of 1.7 and 1.7 Å, and advances by (1.5, -2.5) Å.", "barrier for exchange with a surface atom": "On the corrected potential the Ag atom that is pushed out ends 2.9 Å from where the adatom was."}, "sites_and_saddles_in_r²SCAN+rVV10": {"lowest site": {"place": "an fcc hollow (above no atom of the second layer)", "nearest_neighbours_A": "3 Ag at 2.56", "height_over_the_clean_slab's_outermost_atom_A": 1.85, "most_displaced_atom_of_the_slab": "Ag, by 0.08 Å", "adatom's_Bader_charge_e": 0.81, "adatom's_Hirshfeld_moment_muB": 0.0, "change_in_the_work_function_eV": -0.17, "atoms_around_the_adatom_A": "Al 0.00 0.00 0.00; Ag 1.52 -0.89 -1.85; Ag -0.01 1.76 -1.85; Ag -1.53 -0.88 -1.85; Ag 2.91 1.68 -1.82; Ag -0.01 -3.37 -1.82; Ag -2.92 1.68 -1.82"}, "saddle of the hop": {"energy_over_the_lowest_site_eV": 0.059, "place": "a bridge", "nearest_neighbours_A": "2 Ag at 2.49, 1 Ag at 2.92", "height_over_the_clean_slab's_outermost_atom_A": 1.81, "most_displaced_atom_of_the_slab": "Ag, by 0.19 Å", "adatom's_Bader_charge_e": 0.79, "adatom's_Hirshfeld_moment_muB": 0.0, "change_in_the_work_function_eV": -0.17, "adatom's_rough_share_of_the_motion_along_the_path": 0.96, "atoms_around_the_adatom_A": "Al 0.00 0.00 0.00; Ag -0.89 1.38 -1.87; Ag 0.75 -1.46 -1.86; Ag 2.05 1.18 -1.72; Ag -2.17 -1.25 -1.73; Ag 0.65 0.38 -4.11"}, "saddle of the exchange": {"energy_over_the_lowest_site_eV": 0.615, "nearest_neighbours_A": "1 Ag at 2.39, 2 Ag at 2.49", "height_over_the_clean_slab's_outermost_atom_A": 1.48, "most_displaced_atom_of_the_slab": "Ag, by 1.52 Å, with its neighbours 1 Al at 2.39, 2 Ag at 2.66, 1 Ag at 3.07, 1 Ag at 3.08 Å", "adatom's_Bader_charge_e": 1.18, "adatom's_Hirshfeld_moment_muB": 0.0, "change_in_the_work_function_eV": -0.12, "adatom's_rough_share_of_the_motion_along_the_path": 0.2, "atoms_around_the_adatom_A": "Al 0.00 0.00 0.00; Ag -2.07 -1.18 -0.27; Ag 1.82 -0.72 -1.53; Ag 0.28 1.94 -1.53; Ag 0.09 -3.07 -1.39; Ag -2.62 1.62 -1.39; Ag 3.17 1.84 -1.48; Ag 0.19 -1.53 -3.76; Ag -1.23 0.94 -3.76"}, "end of the exchange": {"nearest_neighbours_A": "1 Ag at 2.49, 2 Ag at 2.68, 2 Ag at 2.76, 1 Ag at 2.82, 2 Ag at 2.87", "height_over_the_clean_slab's_outermost_atom_A": -0.18, "most_displaced_atom_of_the_slab": "Ag, by 2.22 Å, with its neighbours 1 Al at 2.49, 1 Ag at 2.75, 1 Ag at 2.76 Å", "place": "in the place of the atom that it pushed out", "adatom's_Bader_charge_e": 1.23, "adatom's_Hirshfeld_moment_muB": 0.0, "change_in_the_work_function_eV": -0.35, "atoms_around_the_adatom_A": "Al 0.00 0.00 0.00; Ag -1.23 -0.68 2.05; Ag 1.29 -0.96 -2.14; Ag -0.19 1.60 -2.14; Ag 2.75 -0.10 0.18; Ag 1.29 2.43 0.18; Ag -1.62 -0.93 -2.11; Ag 1.24 -2.58 0.20; Ag -1.62 2.36 0.20; Ag -1.68 -2.67 0.19; Ag -3.17 -0.11 0.18; Ag 2.76 1.60 -2.13; Ag -0.19 -3.48 -2.12; Ag -3.12 1.59 -2.12"}, "other site 1": {"energy_over_the_lowest_site_eV": 0.022, "place": "an hcp hollow (above an atom of the second layer)", "nearest_neighbours_A": "2 Ag at 2.55, 1 Ag at 2.56", "height_over_the_clean_slab's_outermost_atom_A": 1.84, "most_displaced_atom_of_the_slab": "Ag, by 0.09 Å", "adatom's_Bader_charge_e": 0.82, "adatom's_Hirshfeld_moment_muB": 0.0, "change_in_the_work_function_eV": -0.17, "atoms_around_the_adatom_A": "Al 0.00 0.00 0.00; Ag 0.01 -1.77 -1.84; Ag -1.52 0.90 -1.84; Ag 1.55 0.90 -1.83; Ag -2.90 -1.67 -1.82; Ag 2.93 -1.67 -1.83; Ag 0.02 3.37 -1.83; Ag 0.02 0.01 -4.14"}}, "clean_surface": {"work_function_eV": {"r²SCAN+rVV10": 4.48, "PBEsol": 4.55, "RPBE": 4.19}, "top_layer's_d_band_centre_from_the_Fermi_level_eV": {"r²SCAN+rVV10": {"Ag": -4.4}}}, "free_atom": {"moment_muB": {"r²SCAN+rVV10": 1.0, "PBEsol": 1.0, "RPBE": 1.0}}, "run_times": ["r²SCAN+rVV10 relaxation of a bulk metal in the DFT code (1 atoms): 8 s on 8 vCPUs (AMD EPYC).", "r²SCAN+rVV10 relaxation of a clean slab (64 atoms): 350 s on 16 vCPUs (AMD EPYC).", "search for sites and paths on the learned potential PET-MAD-S v1.6.0 (65 atoms): 162 s on 8 vCPUs (AMD EPYC).", "r²SCAN+rVV10 single points that steer the search in the DFT code, 4 runs (65 atoms): 10 to 24 s each on one H100.", "search for sites and paths on the learned potential PET-MAD-S v1.6.0, corrected to the DFT points so far, 5 runs (65 atoms): 136 to 244 s each on 8 vCPUs (AMD EPYC, Intel Xeon).", "r²SCAN+rVV10 points that settle a minimum, and its search for lower states, in the DFT code, 4 runs (65 atoms): 33 to 37 s each on one H100.", "r²SCAN+rVV10 points that settle a saddle, and its search for lower states, in the DFT code, 3 runs (65 atoms): 36 to 75 s each on one H100.", "r²SCAN+rVV10 single point of a clean slab, with the search for lower states, in the DFT code (64 atoms): 531 s on 16 vCPUs (Intel Xeon 6975P-C).", "r²SCAN+rVV10 states of a free atom in the DFT code (1 atoms): 222 s on 8 vCPUs (AMD EPYC).", "r²SCAN+rVV10 single points for the adatom's vibrations in the DFT code, 2 runs (65 atoms): 22 s each on one H100.", "PBEsol relaxation of a bulk metal in the DFT code (1 atoms): 8 s on 8 vCPUs (AMD EPYC).", "PBEsol relaxation of a clean slab, 2 runs (64 atoms): 33 to 220 s each on 16 vCPUs (AMD EPYC, AMD EPYC 9755).", "PBEsol single point of a clean slab, with the search for lower states, in the DFT code (64 atoms): 341 s on 16 vCPUs (AMD EPYC 9755).", "PBEsol states of a free atom in the DFT code (1 atoms): 65 s on 8 vCPUs (AMD EPYC).", "PBEsol points that settle a minimum, and its search for lower states, in the DFT code, 2 runs (65 atoms): 24 to 25 s each on one H100.", "PBEsol points that settle a saddle, and its search for lower states, in the DFT code, 2 runs (65 atoms): 44 to 68 s each on one H100.", "RPBE relaxation of a bulk metal in the DFT code (1 atoms): 8 s on 8 vCPUs (AMD EPYC).", "RPBE relaxation of a clean slab, 2 runs (64 atoms): 32 to 329 s each on 16 vCPUs (AMD EPYC, Intel Xeon 6975P-C).", "RPBE single point of a clean slab, with the search for lower states, in the DFT code (64 atoms): 416 s on 16 vCPUs (Intel Xeon).", "RPBE states of a free atom in the DFT code (1 atoms): 41 s on 8 vCPUs (AMD EPYC).", "RPBE points that settle a minimum, and its search for lower states, in the DFT code, 2 runs (65 atoms): 27 to 29 s each on one H100.", "RPBE points that settle a saddle, and its search for lower states, in the DFT code, 2 runs (65 atoms): 39 s each on one H100."]}